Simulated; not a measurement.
{"step": "RuCl(CO)3* + AlH3Cl* → RuHCl(CO)3* + AlH2Cl*", "face": "RuAl(100)", "about": "Part of a network of reactions for the thermal atomic layer deposition of RuAl on itself. The slab was cut from the crystal at rev-vdW-DF2's lattice (a = 2.993 Å), and is 8.8 Å thick, with its lowest 57% of atoms held and Al outermost. In rev-vdW-DF2 it had the lowest surface energy of 8 endings of 5 low-index faces that aren't polar, each in its smallest cell, at chemical potentials midway between those of the film's equilibria with its two neighbouring solids. In rev-vdW-DF2's tests of this slab with Cl, CO and an adatom, a finer k-mesh than the energies' moved an energy of adsorption by up to 0.02 eV (0.9%), a wider cell (where the site was the same) by 0.02 eV (0.9%), and more held layers by 0.02 eV (1.2%), where the percentages are of those energies' mean size.", "method": "Plane-wave PAW DFT in our DFT code. rev-vdW-DF2 made the structures and vibrations, from starts that learned potentials proposed, and r²SCAN+rVV10, optB88-vdW and RPBE are single points on those structures. optB88-vdW is close kin to rev-vdW-DF2, so their agreement shows little, and RPBE has no dispersion, so it binds large fragments too weakly. A star marks what is adsorbed. Each fragment is alone in its cell on a clean face, where a film that grows is crowded and rough. Energies are electronic, with no zero-point energy unless they say so. The slab is Al72Ru54, with its lowest 72 atoms held, in a cell of 1.61 nm² by 27.5 Å, with a dipole correction. Its k-mesh is 2×2 shifted for structures and 3×3 for energies, which are extrapolated from a Gaussian smearing of 0.2 eV. Each energy had a search for lower electronic states. rev-vdW-DF2's also tested for a magnet, and the other methods have spin only where it found one. Wavenumbers are with the slab held still, so by the reduced mass the stretch of a bond to one of its atoms is too low, by up to about half where that atom is much the lighter. Reactants and products are each at their lowest found, and apart, from runs that aren't among those timed here. Atoms count as bonded within 1.22 times the sum of their covalent radii plus 0.1 Å, and hollows of different stacking aren't told apart.", "search": "The learned potential PET-MAD began 18 scans and 40 guesses with the bonds half made, and refined the lowest, which it also tried at 24 other places. Another learned potential climbed from 32 copies of the lowest tops. DFT tried 2 of the lowest paths, and a lower one may exist. Moves between sites and conformers are taken to be faster than the step. One calculator jumped between all these structures, which is the likely cause of any warning on its trajectory's energy.", "known_errors": ["Against 15 barriers of small molecules on Ru, Rh, Ir and NiAl, derived from measurements (three are those of functionals that match molecular beams, one of them RPBE), the mean absolute error was 0.41 eV (46% of the mean size) in rev-vdW-DF2, 0.50 (55%) in r²SCAN+rVV10, 0.35 (39%) in optB88-vdW and 0.16 (18%) in RPBE. On average rev-vdW-DF2 put the 7 from the gas 0.56 eV (77%) too low, the 5 splittings on the surface 0.29 eV (31%) too low and the 3 recombinations 0.28 eV (22%) too high. In rev-vdW-DF2, 29 differences between them of over 0.2 eV (0.87 on average) were 58% off, and 86% had the right sign. So rev-vdW-DF2 missed our pass mark (0.2 eV and 25%, with differences under 50% off and 85% right in sign). RPBE met it. Trends between faces are barely tested. No measured case had a halogen, a precursor or a large ligand, or was on Mo or a silicide.", "In all 26 whole reactions that were checked against tabulated enthalpies (of metal halides, carbonyls and RuO₄), all four methods put the way from the gaseous precursor to the film too far uphill, by a mean 1.6 to 1.9 eV a molecule (47% to 57% of the mean size). Their spread doesn't show this error, and how it's shared among the steps is unknown.", "A random 162 steps were searched again on PET-MAD alone, about three times as hard and from another seed. In rev-vdW-DF2 its top was over 0.1 eV lower (about 14% of a typical barrier) in 24, and that much higher in 11. Only 10 of the lower ones were converged saddles that lead to the products, and those were at most 0.5 eV lower.", "As a test of the program alone, VASP made r²SCAN+rVV10 single points on the same structures for 1099 steps of smaller fragments without spin. Its barriers differed from our DFT code's by a mean 0.004 eV (0.6% of their mean size), and by at most 0.03."], "outcome": "On the lowest proposed path DFT couldn't converge this step's saddle, so the barrier is only an estimate, which may be too high or too low. The top is no stationary point: DFT relaxed it with its reacting coordinates held where PET-MAD's path was highest, and with springs on any other bond within the adsorbate that was about to part. Its distances from the slab were held too, as a first relaxation slid away from that point or was otherwise unsound. ", "reaction_energy_eV": {"rev-vdW-DF2": 0.64, "r²SCAN+rVV10": 0.69, "optB88-vdW": 0.55, "RPBE": 0.27, "range": "0.42 eV, 78% of their mean size (0.14 eV without RPBE)", "signs": "agree"}, "in_rev-vdW-DF2": {"apart": {"RuCl(CO)3*": "Ru to 3 Al and 1 Ru; C to 4 Al and 1 Ru; O to 2 Al; Cl to 1 Al", "AlH3Cl*": "Al to 4 Al and 1 Ru; Cl to 1 Al; H to 1 Al (×3)", "AlH2Cl*": "Al to 4 Al and 1 Ru; H to 1 Al (×2)", "RuHCl(CO)3*": "Ru to 4 Al; C to 1 Al (×2); Cl to 1 Al; H to 1 Al"}, "at_the_top": {"bonds_to_the_slab_Å": {"Ru1–Al(s)": [2.84, 2.91, 2.92, 3.13], "C4–Al(s)": [2.09], "Cl8–Al(s)": [2.24], "Al9–Al(s)": [2.58, 2.64, 2.64, 2.76], "Al9–Ru(s)": [2.59], "Cl10–Al(s)": [2.41], "H11–Al(s)": [1.78], "H12–Al(s)": [1.84], "H13–Al(s)": [1.76]}, "own_bonds_Å": {"Ru1–C2": 1.88, "C2–O3": 1.16, "Ru1–C4": 1.98, "C4–O5": 1.19, "Ru1–C6": 1.89, "C6–O7": 1.15, "Ru1–Cl8": 2.7, "Al9–Cl10": 2.31, "Al9–H11": 1.77, "Al9–H12": 1.72, "Al9–H13": 1.99}, "bader_charge_e": -2.73, "bader_charges_e": {"Ru1": 0.42, "C2": 0.77, "O3": -1.12, "C4": 0.39, "O5": -1.1, "C6": 0.95, "O7": -1.1, "Cl8": -0.79, "Al9": 2.08, "Cl10": -0.87}, "work_function_eV": {"clean": 3.39, "with_it": 4.58}, "d_band_centre_of_the_bonded_atoms_when_clean_eV": -1.23, "largest_move_of_a_slab_atom_Å": 0.22, "wavenumbers_cm-1": "423i 22 39 45 61 67 74 82 97 100 111 126 146 198 201 255 261 276 281 349 370 381 389 433 458 469 522 576 634 741 780 942 1200 1260 1317 1381 1714 1920 1992", "structure_Å": "Ru1 0.00 0.00 2.16; C2 -0.06 1.77 2.77; O3 -0.17 2.78 3.35; C4 -1.97 -0.19 2.16; O5 -2.84 -0.29 2.97; C6 0.06 -0.71 3.90; O7 0.06 -1.13 4.98; Cl8 2.69 -0.16 2.34; Al9 0.31 -4.22 1.56; Cl10 -1.80 -4.11 2.50; H11 0.31 -5.97 1.86; H12 2.00 -4.16 1.89; H13 0.26 -2.25 1.82; Al(s) -1.94 -0.04 0.08; Al(s) 0.19 2.07 0.13; Al(s) 2.38 -0.03 0.13; Al(s) 0.18 -2.04 0.08; Ru(s) 0.19 -4.23 -1.03; Al(s) -2.03 -4.21 0.10; Al(s) 2.43 -4.20 0.10; Al(s) 0.20 -6.45 0.15"}}, "notes": ["Whatever has over nine atoms other than H is in a wider cell than the rest. Each energy is taken against its own cell's clean slab."], "run_times": ["a search for a fragment's poses with the learned potential PET-MAD (134 atoms): 1,034 s on 16 vCPUs (AMD EPYC).", "a search for a step's saddles with the learned potential PET-MAD (139 atoms): 1,881 s on 16 vCPUs (AMD EPYC).", "rev-vdW-DF2 search for a saddle and its ends in our DFT code, with the learned potential PET-MAD choosing the steps, 2 runs (139 atoms): 10,131 to 18,770 s each on 16 vCPUs (Intel Xeon).", "rev-vdW-DF2 relaxation of a slab in our DFT code (126 atoms): 84 s on 16 vCPUs (AMD EPYC).", "rev-vdW-DF2 single point on a slab in our DFT code, with a search for lower electronic states, 3 runs (126 to 139 atoms): 52 to 755 s each on 16 vCPUs (AMD EPYC, Intel Xeon).", "r²SCAN+rVV10 single point on a slab in our DFT code, with a search for lower electronic states, 2 runs (126 to 139 atoms): 325 to 508 s each on 16 vCPUs (AMD EPYC, Intel Xeon).", "optB88-vdW single point on a slab in our DFT code, with a search for lower electronic states, 2 runs (126 to 139 atoms): 91 to 94 s each on 16 vCPUs (AMD EPYC).", "RPBE single point on a slab in our DFT code, with a search for lower electronic states, 2 runs (126 to 139 atoms): 63 to 100 s each on 16 vCPUs (AMD EPYC).", "searches for saddles and their ends with a learned potential, and not DFT (139 atoms): 28 s on one shared H100.", "rev-vdW-DF2 relaxation of a held top in our DFT code, with the learned potential PET-MAD choosing the steps, 2 runs (139 atoms): 110 to 141 s each on 16 vCPUs (AMD EPYC).", "rev-vdW-DF2 force constants of an adsorbate by finite differences in our DFT code, 3 runs (139 atoms): 631 to 3,123 s each on 16 vCPUs (AMD EPYC, Intel Xeon)."]}